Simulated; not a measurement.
{"formula": "BaYAg10", "space_group": "Pmmm", "property": "electric field gradients and quadrupole couplings", "method": {"name": "r²SCAN", "program": "dft", "known_error": "In our tests on 74 crystals, 83 quadrupole couplings of various elements lay typically 10% from the measured ones, and within 25% four times in five, though small ones can be far off."}, "notes": ["The gradients are for atoms at rest. Vzz is the tensor's principal value of largest size. A coupling is the size of eQVzz/h, for the isotope's tabulated quadrupole moment Q (Stone, IAEA, INDC(NDS)-0833, 2021). A site's number counts its element's sites in the structure's order."], "caution": "Some of these results are doubtful; see the notes after them.", "structure": {"cell": {"a": 4.624, "b": 5.662, "c": 9.843}, "sites": [["Ba", "1a", 0, 0, 0], ["Y", "1g", 0, 0.5, 0.5], ["Ag", "1d", 0.5, 0, 0.5], ["Ag", "1f", 0.5, 0.5, 0], ["Ag", "2q", 0, 0, 0.3439], ["Ag", "2r", 0, 0.5, 0.183], ["Ag", "4v", 0.5, 0.2559, 0.2607]], "relaxed_in": "r²SCAN", "starting_structure": "a calculated one from the Alexandria database"}, "values": {"sites": {"Ba": {"Vzz_1e21_V_per_m2": 8.79, "asymmetry": 0.0, "Vzz_axis": "along a", "isotope": "137Ba", "quadrupole_coupling_size_MHz": 50.2, "highest_NQR_line_MHz": 25.1}, "Y": {"Vzz_1e21_V_per_m2": 6.54, "asymmetry": 0.33}, "Ag1": {"Vzz_1e21_V_per_m2": 6.23, "asymmetry": 0.54}, "Ag2": {"Vzz_1e21_V_per_m2": 9.98, "asymmetry": 0.8}, "Ag3": {"Vzz_1e21_V_per_m2": -6.29, "asymmetry": 0.41}, "Ag4": {"Vzz_1e21_V_per_m2": -7.56, "asymmetry": 0.21}, "Ag5": {"Vzz_1e21_V_per_m2": 8.58, "asymmetry": 0.46}}}, "ground_state": {"method": "r²SCAN", "program": "dft", "energy_above_hull_meV_per_atom": 46, "magnetic_order": "none"}, "notes_on_the_results": {"notes": ["At Y, Ag1, Ag2, Ag3, Ag4 and Ag5, a coarser mesh of k-points may change the gradient by up to a quarter, or by 0.04 × 10²¹ V/m² where it is small."]}, "run_times": {"this_property": ["r²SCAN single point with electric field gradients (12 atoms, 770 k-points): 32 s on 16 vCPUs (Intel Xeon).", "r²SCAN single point with electric field gradients (12 atoms, 336 k-points): 56 s on 4 vCPUs (Intel Xeon).", "Together these used 12 vCPU-minutes."]}}